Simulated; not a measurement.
{"formula": "Cu3Nb(PO4)4", "space_group": "Pm", "property": "plasma frequency and Fermi velocity", "method": {"name": "r²SCAN", "program": "The DFT code and BoltzTraP2 26.3.1", "known_error": "In our tests on 28 metals, its plasma frequencies missed the measured ones by 13% in the median and were mostly too high, most of all in the magnets Fe and FeSn, at 1.7 and 2.6 times the measured."}, "notes": ["BoltzTraP2 interpolated the bands from 545 irreducible k-points. The sums over the Fermi surface are at 300 K, without spin–orbit coupling. The plasma frequency is Drude's, unscreened. All electrons are taken to have one mean free path λ, which isn't calculated. Correlations that make electrons heavier are left out.", "These are the figures of the magnetic order that is given, and can change much with that order.", "The remaining notes are on the crystal's structure and ground state.", "Without a U, r²SCAN can turn an insulating oxide or halide with moments into a metal.", "r²SCAN can give a metal moments that are too large, or that the real one lacks, and can choose the wrong order."], "caution": "Some of these results are doubtful; see the notes after them.", "values": {"plasma_frequency_eV": 0.76, "rms_fermi_velocity_1e5_m_per_s": 1.87, "resistivity_times_mean_free_path_1e-16_ohm_m2": 171, "lowest_plasma_frequency_eV": 0.01, "highest_plasma_frequency_eV": 1.08, "resistivity_times_mean_free_path_along_best_axis_1e-16_ohm_m2": 82.1, "resistivity_times_mean_free_path_along_worst_axis_1e-16_ohm_m2": null, "spin_polarisation_of_current_percent": -100}, "structure": {"cell": {"a": 4.863, "b": 5.905, "c": 9.736, "beta": 90.91}, "sites": [["Cu", "1a", 0, 0, 0], ["Cu", "1a", 0.3284, 0, 0.5214], ["Cu", "1b", 0.522, 0.5, 0.9502], ["Nb", "1b", 0.8806, 0.5, 0.445], ["P", "1a", 0.5382, 0, 0.8234], ["P", "1a", 0.8519, 0, 0.3136], ["P", "1b", 0.0495, 0.5, 0.1206], ["P", "1b", 0.3077, 0.5, 0.6411], ["O", "1a", 0.1565, 0, 0.3478], ["O", "1a", 0.2289, 0, 0.8438], ["O", "1a", 0.58, 0, 0.6669], ["O", "1a", 0.779, 0, 0.1642], ["O", "1b", 0.0963, 0.5, 0.2852], ["O", "1b", 0.2808, 0.5, 0.7918], ["O", "1b", 0.6035, 0.5, 0.5902], ["O", "1b", 0.7385, 0.5, 0.1109], ["O", "2c", 0.1951, 0.2924, 0.0626], ["O", "2c", 0.147, 0.3041, 0.5648], ["O", "2c", 0.6957, 0.2022, 0.8913], ["O", "2c", 0.7145, 0.2106, 0.3878]], "relaxed_in": "r²SCAN", "starting_structure": "a calculated one from the Materials Project"}, "ground_state": {"method": "r²SCAN", "program": "dft", "energy_above_hull_meV_per_atom": 79, "magnetic_order": "ferrimagnetic", "kind_of_order_is_decided_in_this_method": false}, "notes_on_the_results": {"notes": ["The plasma frequency is 1.08 eV along b, 0.74 along a and 0.01 along c, with a root mean square of 0.76.", "The resistivity times λ is 82.1 × 10⁻¹⁶ Ω m² along b, 187 along a and over 100000 along c, with a harmonic mean of 171. A product of over 999 isn't given as a value, since it is only rough, and the k-mesh's noise can make it far too low.", "The mean plasma frequency is 0.00 eV for the majority spin and 0.76 eV for the minority spin, which add in squares. In these sums the two spins have 0.00 and 0.07 states per eV and atom. With one relaxation time, the current's spin polarisation is 100%, in favour of the minority spin.", "A plasma frequency under 0.2 eV may be mostly the k-mesh's noise.", "In this method it has few carriers, whose number rests on a slight overlap of the bands, so these figures are only rough.", "The remaining notes are on the crystal's structure and ground state.", "The magnetic order is undecided, since the lowest states are too close to rank with confidence.", "The gap depends on the order: in r²SCAN and on the same k-points, another state, with opposed spins and no net moment, has a gap of 0.21 eV."]}, "run_times": {"this_property": ["r²SCAN single point with band energies, 6 runs (24 atoms, 336 k-points, spin-polarised): from 79 s (bands at 84 k-points) to 3.0 min (bands at 320 k-points) on 16 vCPUs (AMD EPYC), summing to 12 min.", "BoltzTraP2, band interpolation and Boltzmann transport, 3 runs (24 atoms, 4 bands): from 2 s (84 irreducible k-points) to 3 s (545 irreducible k-points) on 4 vCPUs (AMD EPYC), summing to 7 s.", "Together these used 3.1 vCPU-hours."]}}